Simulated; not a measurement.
{"material": "amorphous Hf₇₀La₂₃Y₇ oxynitride with 43% N", "nominal_atomic_percent": {"Hf": 27.75, "La": 9.12, "N": 25.95, "O": 34.4, "Y": 2.77}, "how_its_cells_were_made": "The learned potential PET-MAD-S 1.6 cooled 6 melts of about 100 atoms (starting temperature 4400 to 4500 K) at 98 to 300 K/ps, with its pressure corrected to DFT's, to 45% of their starting temperature, and then to 300 K in a few ps. VASP, in r²SCAN+rVV10 without spin, then relaxed each glass's atoms and volume at 0 K. Springs kept the hot anions from pairing. So fast a quench leaves more disorder than a real glass has, and the composition may really crystallise or unmix.", "cell": "Number 6 of 6. One cell's values scatter about the glass's.", "atoms_in_the_cell": {"Hf": 28, "La": 9, "N": 26, "O": 35, "Y": 3}, "structure": {"method": "A learned potential's quench, last relaxed in r²SCAN+rVV10 by our DFT code.", "cubic_cell_side_angstrom": 11.42, "positions_angstrom": {"Hf": [[6.52, 5.81, 10.5], [1.32, 0.79, 2.85], [9.22, 6.29, 3.44], [5.5, 3.53, 8.15], [3.11, 9.6, 7.82], [8.56, 9.0, 6.08], [2.66, 5.97, 0.68], [8.4, 8.76, 1.2], [6.26, 8.08, 3.76], [7.5, 5.94, 6.67], [6.4, 9.85, 10.05], [9.21, 4.36, 0.3], [11.04, 6.02, 6.35], [7.04, 2.13, 10.52], [7.42, 2.61, 2.1], [5.44, 7.56, 8.16], [5.68, 10.9, 6.5], [9.63, 3.66, 8.38], [8.99, 10.97, 3.19], [10.12, 0.66, 0.24], [6.36, 5.45, 2.04], [4.89, 8.12, 0.72], [5.21, 4.71, 4.7], [1.66, 3.92, 8.61], [10.09, 3.28, 3.58], [1.67, 7.02, 9.35], [8.91, 11.41, 8.55], [0.2, 9.94, 8.95]], "La": [[7.62, 1.92, 5.79], [4.27, 2.94, 0.8], [3.49, 1.12, 9.04], [0.73, 9.22, 4.92], [3.46, 1.71, 5.37], [1.5, 4.93, 3.62], [0.55, 8.7, 1.09], [5.23, 11.14, 2.58], [0.04, 1.61, 6.17]], "N": [[8.28, 4.61, 2.7], [5.8, 7.75, 10.24], [5.21, 6.28, 3.51], [10.47, 3.84, 10.18], [6.86, 4.12, 0.38], [5.24, 9.8, 8.31], [5.25, 1.62, 7.2], [7.96, 7.12, 4.87], [0.03, 8.18, 9.94], [1.83, 5.32, 10.43], [0.52, 2.53, 3.87], [6.28, 5.58, 8.55], [7.43, 9.77, 2.83], [10.6, 5.26, 4.43], [10.59, 0.05, 9.76], [9.31, 5.59, 7.59], [3.36, 7.63, 8.17], [7.41, 0.23, 9.86], [9.76, 10.42, 1.41], [6.86, 7.38, 1.61], [5.1, 2.67, 9.98], [8.74, 2.27, 0.49], [8.57, 1.56, 3.39], [1.14, 5.88, 7.82], [3.36, 4.22, 5.07], [0.39, 1.26, 1.07]], "O": [[7.79, 10.97, 6.76], [2.94, 7.92, 0.06], [9.55, 3.01, 5.46], [3.68, 10.63, 6.21], [5.3, 6.47, 6.29], [9.81, 10.19, 4.85], [7.58, 7.88, 7.6], [1.4, 6.74, 2.0], [2.21, 2.63, 10.16], [6.66, 4.11, 6.13], [6.08, 1.43, 1.09], [11.41, 3.64, 7.39], [5.32, 10.06, 0.25], [1.14, 9.61, 7.17], [9.7, 9.57, 7.95], [4.66, 8.89, 2.64], [8.23, 8.98, 10.59], [4.74, 5.82, 0.6], [2.2, 10.42, 9.4], [10.34, 7.86, 6.08], [3.27, 1.2, 2.62], [7.6, 3.15, 8.85], [6.37, 9.25, 5.44], [1.41, 6.81, 5.26], [2.08, 2.0, 7.41], [8.52, 6.09, 10.69], [3.57, 4.26, 8.01], [5.68, 0.6, 4.69], [1.4, 0.18, 4.89], [9.43, 1.65, 7.62], [1.11, 10.13, 2.71], [2.45, 4.14, 1.56], [5.69, 3.54, 3.03], [9.86, 7.62, 2.0], [10.72, 4.32, 1.65]], "Y": [[9.31, 7.51, 9.17], [3.04, 6.03, 6.53], [0.75, 3.32, 0.26]]}}, "density": {"method": "The volume that VASP's r²SCAN+rVV10 gave after the learned potential's quench.", "known_error": "It was 4% from the measured density (root mean square) in 45 oxide glasses and dense films.", "g_per_cm3": 8.29}, "thermal_conductivity": {"method": "Calculated by the harmonic theory of Allen and Feldman, in r²SCAN+rVV10 without spin, by our plane-wave PAW DFT code. That relaxed the cell's atoms again at its volume, to 0.003 eV/Å, and found its force constants by perturbation theory, at 500 eV and Γ. They were interpolated to 4×4×4 wavevectors, with the long-ranged forces of the Born charges. A mode's diffusivity sums its couplings to the others by the heat flux, and we gave that sum's delta function a Gaussian's standard deviation of 0.96 meV, which is four spacings of the lower half of the modes. The modes have Bose–Einstein statistics, and the structure is frozen at every temperature. Anharmonicity, the long free paths of sound waves, any electrons' heat and a film's interfaces are left out.", "known_error": "It usually reads low, and it failed its check on films. For about 55 bulk oxide glasses at room temperature, it gave a median 0.8 of the measured value, and 0.65 to 1.1 for eight in ten. About a quarter of those were measured as diffusivities, which we multiplied by our own heat capacities. For 19 oxide and nitride films the median was 0.8 too, but that range was 0.5 to 1.6, and it predicted the changes between one laboratory's films no better than assuming none. In–Zn and In–Ga–Zn oxides read 0.45 to 0.75, and no oxide of Hf or Zr could be checked. Other temperatures are nearly unchecked, and the cold values can be much lower still, as Si₃N₄'s was at 100 K.", "at_300_k_w_per_m_k": 0.702, "along_x_y_and_z_at_300_k_w_per_m_k": [0.714, 0.716, 0.676], "by_temperature_w_per_m_k": {"100 K": 0.376, "150 K": 0.497, "200 K": 0.588, "250 K": 0.654, "300 K": 0.702, "400 K": 0.762, "500 K": 0.795, "600 K": 0.815}}, "dielectric_response": {"method": "Perturbation theory in r²SCAN+rVV10 by our DFT code, on a shifted 2×2×2 mesh, with the ions' part from the harmonic modes at Γ. One soft mode can dominate that part in a cell.", "known_error": "These weren't themselves checked against measurements. In 356 oxide cells both constants were a median 2% above those of a method in VASP, whose static constant erred by about 25% against measured oxides. That one was 1.6 to 1.8 times too high for five of nine films with much La or Zr, and only 0.4 to 0.6 of the four highest measured constants, those of Nb₂O₅, SrTa₂O₆, LaLuO₃ and a bismuth borate.", "electronic_dielectric_constant": 5.3, "static_dielectric_constant": 20.8, "mean_born_charges_e": {"Hf": 4.48, "La": 4.3, "N": -3.19, "O": -2.65, "Y": 3.78}}, "notes_on_the_results": {"remarks": ["3 of the 6 melts showed Bragg peaks at first, and ended amorphous only when cooled again, faster."]}, "run_times": ["r²SCAN+rVV10 relaxation, perturbation theory with a field and Allen–Feldman sums in our DFT code (101 atoms): 1,148 s on 16 vCPUs (AMD EPYC)."]}